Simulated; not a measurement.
{"material": "amorphous SiO₂/largely crystalline HfO₂ with an oxide layer of 75% Tc and 25% Zr", "family": "dipole layers between amorphous silica and largely crystalline hafnia", "design": {"dopant": "Tc", "codopant": "Zr", "share": 25}, "added_cations_1e14_per_cm2": {"Tc": 5.44, "Zr": 1.81}, "method": "Learned potentials made this structure. NEP89 quenched the two films, and PET-MAD relaxed them, and then, with every mass set to 25 u, melted the middle of the stack at 5000 K, held it at 3200 K for 4.5 ps, cooled it to 1400 K in 9 ps and then to 100 K, and relaxed it. r²SCAN at 500 eV (PAW, Γ point, dipole correction) then relaxed it for up to 12 steps, towards 0.12 eV/Å. Atoms tagged 0 stayed where the potentials put them, and those tagged 2 moved as one body. The undoped stacks' and crystalline oxides' values were calculated beforehand in the DFT code, with the same PAW files. A threshold shift is the vacuum step of a blank, which is the same stack with a layer of HfO₂, less this stack's. In trials with Tc alone, no chain of bonds joined the silica to the hafnia in 8 of 11 cells. The shift of such a cell is that of two separate faces with the oxide between them, and not of a bonded gate stack.", "check_against_measurements": "This method missed its check: for six elements, differences between mean shifts were 0.32 V off, where 0.25 was allowed and predicting no change gives 0.44. That supports a large change's direction, and not its size. The other quantities are unchecked. No measured shift was compared for Tc. No measured shift was compared for Zr.", "limits": "There is no silicon channel, gate metal or fixed charge, and the layer was put at the interface by hand. The potentials have no explicit long-range electrostatics. PET-MAD's energies favour large dipoles more than r²SCAN's do, so it probably exaggerates differences between layers. The slab's free faces can set its gap. The melt's height is fixed by an assumed volume for each oxide, which the added thickness mostly repeats.", "note": "This is one small glass. Its step scatters from glass to glass by 0.6 to 1.2 V, depending on the layer, so only the mean of many is a prediction. A state's shares are as the DFT code divides it among the atoms, and another division would give other shares.", "zero_of_the_shifts": "The blank only adds HfO₂ to HfO₂, which should shift nothing, yet its vacuum step lies 0.26 ± 0.05 V from that of the stack with no layer, for an unknown cause. So the zero of these shifts is unsure by about that much, and those from the blank were mostly more negative than the measured ones. This layer's mean shift is negative from the blank and positive from the stack with no layer, so the calculation doesn't show which way it moves a threshold.", "r2SCAN": {"vacuum_step_hafnia_less_silica_eV": -1.016, "slab_gap_eV": 1.018, "highest_filled_state_shares": {"Si": 0.0, "O": 0.96, "Hf": 0.04, "Tc": 0.0, "Zr": 0.0}, "lowest_empty_state_shares": {"Si": 0.02, "O": 0.48, "Hf": 0.0, "Tc": 0.5, "Zr": 0.0}, "threshold_shift_V": -0.767, "largest_force_left_eV_per_angstrom": 0.851, "dopants": {"Tc": {"effective_coordination_number": 3.96, "oxygen_bond_angstrom": 1.724, "share_of_its_oxygens_on_Si": 0.08, "share_of_its_oxygens_on_Hf": 0.4}, "Zr": {"effective_coordination_number": 5.69, "oxygen_bond_angstrom": 2.079, "share_of_its_oxygens_on_Si": 0.25, "share_of_its_oxygens_on_Hf": 0.58}}, "Si_O_Si_bridges": 45, "oxygens_on_one_Si": 6, "O_O_bonds": 0}, "structure_from_the_learned_potentials": {"cell_angstrom": [10.5, 10.5, 32.0], "elements": "Si Si Si O O Si O Si O O O O O Si O Si O Si O O O Si O O Si O O O O O Si Si Si O Si Si O Si O O O O Si O Si O O O O O Si Si O O O Si Si O O O Si O O Si O O O O O O O O O O Hf O Hf Hf Hf O O Hf O O O O O O Hf Hf O Hf Hf O O Hf Hf O O Hf Hf Hf O O O Hf O Hf O Hf Hf O O O O O Hf O O Hf O O O O O O O O O O Hf O O O O O Hf O O Hf O O O Hf Tc O O O O Tc O O O O Tc Tc O O Tc O O Zr O O O Tc Zr O O O O O O O O O O", "tags": "011111111000010101011101111100100011001111100111110000000001000010010111211122221121122112212122121221212111221211121122111121211211222121222221111111111111111111111111111111111", "positions_angstrom": [[6.223, 4.49, 6.752], [5.922, 4.284, 9.772], [8.316, 2.648, 10.655], [4.044, 3.027, 12.607], [8.608, 8.64, 15.344], [1.322, 5.698, 10.9], [1.044, 4.947, 9.494], [9.315, 7.007, 11.756], [10.427, 5.825, 11.727], [4.187, 0.811, 6.101], [7.568, 8.087, 6.203], [6.368, 3.982, 8.28], [7.666, 4.291, 6.004], [5.393, 7.146, 12.616], [9.73, 7.758, 7.684], [4.26, 1.458, 12.241], [4.166, 2.169, 8.295], [7.227, 0.64, 12.42], [9.373, 4.705, 7.938], [8.264, 1.876, 12.071], [3.029, 0.766, 13.067], [1.732, 10.293, 13.216], [4.89, 8.663, 6.556], [0.868, 7.535, 19.404], [7.834, 7.424, 14.602], [5.901, 5.852, 9.889], [8.228, 6.813, 10.554], [7.053, 10.345, 11.0], [3.679, 10.112, 8.395], [10.27, 10.38, 7.412], [7.489, 0.16, 9.48], [9.988, 9.17, 8.425], [6.169, 7.696, 7.012], [6.127, 0.39, 8.576], [6.735, 7.174, 10.053], [3.958, 4.42, 11.81], [9.416, 6.224, 5.654], [9.2, 7.764, 6.149], [9.671, 3.441, 10.312], [2.432, 4.927, 11.776], [4.03, 8.033, 12.899], [1.897, 7.207, 10.651], [1.084, 8.607, 10.651], [8.571, 9.499, 9.102], [10.389, 3.931, 8.951], [6.008, 7.868, 11.324], [8.237, 1.589, 9.426], [7.017, 3.601, 10.723], [10.096, 8.359, 11.286], [6.279, 7.547, 13.932], [9.216, 4.729, 6.308], [3.746, 9.859, 6.774], [6.428, 7.874, 8.635], [5.076, 3.48, 6.146], [2.205, 9.547, 6.234], [0.645, 10.102, 6.078], [0.906, 2.618, 6.409], [0.977, 9.071, 9.046], [0.717, 1.18, 5.606], [4.436, 3.971, 10.319], [3.995, 2.358, 6.675], [5.842, 6.102, 6.713], [2.51, 2.918, 6.283], [4.596, 0.791, 9.058], [4.296, 1.016, 10.648], [0.59, 2.769, 8.029], [10.373, 3.712, 5.732], [1.688, 9.682, 11.698], [10.183, 8.895, 5.383], [8.688, 7.043, 13.244], [5.712, 1.083, 12.836], [4.916, 5.599, 12.473], [9.727, 4.664, 24.795], [6.256, 0.827, 21.193], [6.257, 7.315, 22.422], [1.031, 3.39, 22.734], [0.978, 0.529, 25.088], [6.227, 8.437, 26.185], [2.723, 3.19, 26.187], [6.227, 9.911, 24.795], [4.545, 3.262, 22.74], [9.901, 2.088, 22.414], [6.226, 1.938, 24.602], [7.996, 8.518, 22.734], [6.227, 3.649, 20.827], [4.475, 1.894, 26.56], [0.977, 1.899, 26.56], [5.087, 10.252, 18.939], [8.239, 4.217, 20.352], [9.727, 3.192, 26.187], [2.728, 9.914, 24.801], [1.069, 4.743, 21.211], [6.224, 3.189, 26.186], [0.784, 10.302, 19.475], [0.977, 7.147, 26.56], [9.73, 8.442, 26.189], [9.676, 1.504, 18.875], [2.727, 1.941, 24.602], [7.961, 10.188, 19.11], [4.476, 0.527, 25.086], [4.474, 5.775, 25.08], [6.401, 2.357, 22.46], [6.23, 7.187, 24.598], [4.461, 5.97, 23.0], [7.973, 1.894, 26.558], [7.935, 10.026, 21.403], [7.749, 5.497, 18.848], [2.724, 2.142, 22.489], [7.978, 7.144, 26.554], [0.976, 5.78, 25.084], [9.562, 7.145, 22.464], [0.973, 4.341, 26.613], [6.561, 4.008, 16.542], [1.065, 0.863, 22.882], [8.205, 3.285, 22.311], [4.475, 4.335, 26.608], [6.539, 5.869, 17.484], [0.971, 6.021, 22.931], [9.733, 1.943, 24.603], [2.728, 8.439, 26.187], [9.703, 5.738, 20.984], [8.292, 2.817, 18.89], [6.286, 8.843, 20.887], [4.257, 0.679, 22.909], [7.975, 4.336, 26.609], [7.901, 6.039, 22.972], [9.729, 9.914, 24.8], [8.066, 0.807, 23.002], [2.726, 8.904, 20.834], [6.226, 4.661, 24.795], [2.777, 7.38, 22.5], [1.684, 4.977, 18.905], [4.478, 7.142, 26.554], [2.726, 7.191, 24.6], [9.737, 7.193, 24.601], [4.492, 8.497, 22.657], [7.976, 5.776, 25.082], [9.592, 8.696, 20.856], [2.724, 4.663, 24.798], [7.976, 0.525, 25.087], [4.479, 9.584, 26.612], [7.975, 9.586, 26.612], [0.979, 9.589, 26.617], [4.522, 4.761, 21.316], [0.896, 8.858, 20.404], [2.547, 4.816, 16.298], [4.555, 5.603, 18.164], [6.724, 10.483, 16.751], [7.553, 6.351, 15.792], [6.536, 9.689, 18.214], [9.393, 0.871, 20.818], [6.425, 7.985, 17.88], [9.388, 4.168, 15.943], [2.78, 3.507, 20.88], [3.936, 8.613, 14.636], [2.79, 5.623, 17.746], [0.361, 0.254, 13.912], [2.903, 0.499, 17.781], [7.89, 3.656, 15.387], [7.885, 10.304, 13.578], [4.083, 7.366, 15.749], [4.609, 10.003, 21.286], [4.841, 9.94, 15.053], [10.184, 3.258, 20.579], [3.874, 2.892, 18.38], [2.759, 1.742, 18.888], [9.183, 0.052, 15.131], [3.151, 1.031, 20.519], [1.137, 2.326, 18.606], [2.344, 7.224, 17.517], [2.222, 9.158, 14.397], [8.034, 1.937, 15.158], [0.924, 8.388, 22.281], [7.575, 4.295, 13.863], [5.847, 6.2, 20.878], [9.608, 0.669, 17.027], [2.789, 6.042, 21.038]]}, "structure_after_r2SCAN": {"cell_angstrom": [10.5, 10.5, 32.0], "elements": "Si Si Si O O Si O Si O O O O O Si O Si O Si O O O Si O O Si O O O O O Si Si Si O Si Si O Si O O O O Si O Si O O O O O Si Si O O O Si Si O O O Si O O Si O O O O O O O O O O Hf O Hf Hf Hf O O Hf O O O O O O Hf Hf O Hf Hf O O Hf Hf O O Hf Hf Hf O O O Hf O Hf O Hf Hf O O O O O Hf O O Hf O O O O O O O O O O Hf O O O O O Hf O O Hf O O O Hf Tc O O O O Tc O O O O Tc Tc O O Tc O O Zr O O O Tc Zr O O O O O O O O O O", "tags": "011111111000010101011101111100100011001111100111110000000001000010010111211122221121122112212122121221212111221211121122111121211211222121222221111111111111111111111111111111111", "positions_angstrom": [[6.223, 4.49, 6.752], [6.006, 4.26, 9.792], [8.355, 2.561, 10.63], [4.207, 3.087, 12.541], [8.926, 8.316, 15.157], [1.438, 5.661, 10.777], [1.137, 4.868, 9.408], [9.483, 7.031, 11.661], [10.518, 5.804, 11.518], [4.187, 0.811, 6.101], [7.568, 8.087, 6.203], [6.368, 3.982, 8.28], [7.666, 4.291, 6.004], [5.569, 7.11, 12.754], [9.73, 7.758, 7.684], [4.411, 1.526, 12.2], [4.166, 2.169, 8.295], [7.295, 0.54, 12.334], [9.373, 4.705, 7.938], [8.402, 1.715, 12.003], [3.156, 0.838, 12.982], [1.904, 10.325, 12.964], [4.89, 8.663, 6.556], [1.798, 6.996, 18.222], [8.122, 7.06, 14.526], [6.334, 5.776, 10.044], [8.415, 7.136, 10.446], [6.999, 10.328, 10.904], [3.679, 10.112, 8.395], [10.27, 10.38, 7.412], [7.499, 0.168, 9.419], [9.988, 9.17, 8.425], [6.169, 7.696, 7.012], [6.127, 0.39, 8.576], [6.848, 7.262, 10.085], [4.016, 4.485, 11.784], [9.416, 6.224, 5.654], [9.2, 7.764, 6.149], [9.642, 3.47, 10.305], [2.466, 4.907, 11.757], [4.275, 8.054, 13.265], [2.039, 7.146, 10.483], [1.266, 8.563, 10.589], [8.571, 9.499, 9.102], [10.389, 3.931, 8.951], [6.056, 7.845, 11.398], [8.312, 1.559, 9.355], [6.939, 3.339, 10.727], [10.375, 8.379, 11.431], [6.548, 7.259, 14.019], [9.216, 4.729, 6.308], [3.746, 9.859, 6.774], [6.428, 7.874, 8.635], [5.076, 3.48, 6.146], [2.205, 9.547, 6.234], [0.645, 10.102, 6.078], [0.906, 2.618, 6.409], [0.977, 9.071, 9.046], [0.717, 1.18, 5.606], [4.459, 4.164, 10.253], [3.995, 2.358, 6.675], [5.842, 6.102, 6.713], [2.51, 2.918, 6.283], [4.596, 0.791, 9.058], [4.37, 1.066, 10.632], [0.59, 2.769, 8.029], [10.373, 3.712, 5.732], [2.09, 9.591, 11.528], [10.183, 8.895, 5.383], [8.833, 6.795, 13.092], [5.847, 1.123, 12.806], [4.916, 5.648, 12.5], [10.528, 3.896, 23.81], [7.034, 0.135, 20.304], [7.009, 6.54, 21.317], [1.857, 2.643, 21.803], [1.78, -0.239, 24.102], [7.028, 7.67, 25.199], [3.524, 2.423, 25.202], [7.028, 9.144, 23.81], [5.31, 2.509, 21.769], [10.718, 1.334, 21.517], [7.028, 1.171, 23.617], [8.764, 7.752, 21.713], [7.055, 3.087, 19.993], [5.276, 1.126, 25.575], [1.778, 1.132, 25.575], [5.696, 9.812, 18.177], [9.082, 3.614, 19.593], [10.528, 2.425, 25.202], [3.53, 9.146, 23.816], [1.901, 4.025, 20.286], [7.025, 2.422, 25.201], [1.602, 9.701, 18.602], [1.778, 6.38, 25.575], [10.531, 7.674, 25.204], [10.49, 1.047, 18.137], [3.528, 1.174, 23.616], [8.619, 9.543, 18.23], [5.278, -0.24, 24.101], [5.276, 5.008, 24.095], [7.201, 1.674, 21.544], [7.031, 6.42, 23.613], [5.349, 5.215, 21.954], [8.774, 1.127, 25.573], [8.701, 9.318, 20.457], [8.664, 5.082, 18.327], [3.513, 1.408, 21.533], [8.779, 6.377, 25.568], [1.777, 5.013, 24.099], [10.371, 6.44, 21.493], [1.774, 3.574, 25.628], [7.093, 3.632, 16.364], [1.856, 0.096, 21.908], [9.034, 2.551, 21.459], [5.277, 3.568, 25.623], [7.027, 5.423, 17.418], [1.799, 5.289, 21.995], [10.534, 1.176, 23.618], [3.529, 7.672, 25.202], [10.624, 5.051, 20.066], [9.016, 2.257, 18.116], [7.05, 8.153, 19.894], [5.012, -0.078, 21.962], [8.776, 3.569, 25.624], [8.639, 5.27, 21.831], [10.53, 9.146, 23.815], [8.872, 0.057, 22.048], [3.502, 8.196, 19.891], [7.027, 3.893, 23.81], [3.533, 6.666, 21.528], [2.146, 4.273, 17.993], [5.28, 6.375, 25.568], [3.527, 6.423, 23.615], [10.539, 6.426, 23.616], [5.293, 7.73, 21.683], [8.777, 5.008, 24.097], [10.406, 7.961, 19.805], [3.525, 3.896, 23.813], [8.778, -0.242, 24.102], [5.28, 8.816, 25.626], [8.777, 8.818, 25.627], [1.78, 8.822, 25.632], [5.24, 4.008, 20.315], [1.688, 8.181, 19.382], [3.23, 3.283, 15.602], [4.862, 4.922, 17.293], [7.253, 10.111, 16.009], [8.016, 5.872, 15.616], [7.126, 9.215, 17.416], [10.165, 0.15, 19.902], [6.824, 7.54, 17.107], [9.961, 3.86, 15.644], [3.6, 2.781, 19.891], [3.971, 8.954, 14.785], [3.219, 4.597, 16.667], [0.427, 0.217, 13.358], [3.43, -0.37, 16.768], [8.414, 3.406, 15.17], [7.91, 10.001, 13.347], [4.3, 7.949, 16.068], [5.363, 9.284, 20.373], [5.015, 10.228, 14.822], [11.018, 2.536, 19.69], [4.806, 1.886, 17.434], [3.561, 0.885, 17.928], [9.437, -0.266, 14.685], [3.831, 0.277, 19.61], [2.048, 1.687, 17.733], [2.657, 5.926, 15.8], [2.256, 9.336, 14.331], [8.49, 1.684, 14.906], [1.69, 7.626, 21.27], [8.063, 4.025, 13.647], [6.354, 5.617, 19.557], [10.328, 0.199, 16.368], [3.536, 5.33, 20.081]]}, "run_times": ["melt and quench of 2 cells with the learned potential PET-MAD, 64 runs (177 atoms): 2,389 to 5,946 s each on 4 vCPUs (AMD EPYC, Intel Xeon).", "r²SCAN relaxation, 128 runs (177 atoms): 175 to 1,146 s each on 16 vCPUs (AMD EPYC, Intel Xeon).", "HSE06 single point, 2 runs (177 atoms): 829 to 1,433 s each on 16 vCPUs (AMD EPYC, Intel Xeon)."]}